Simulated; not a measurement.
{"formula": "Nb2RuZn3", "space_group": "P6_3/mmc", "property": "optical response and colour of a metal", "method": {"name": "r²SCAN", "program": "dft", "known_error": "In our tests on 21 metals, its reflectance near 633 nm missed the measured one by 4 percentage points in the median, but by 19 to 28 in copper, TiN and AuAl₂, and in an earlier test by 38 in VN."}, "notes": ["The spectrum is that of independent particles, without local fields or spin–orbit coupling. The free electrons' damping isn't calculated, but taken as 0.1 eV. The transitions between bands are smeared by 0.1 eV, and their lifetimes, which would smooth peaks and dips, are left out.", "A reflectance is a flat surface's at normal incidence, and the colour is that of its mirror reflection in daylight. They and ε are means over polarisations. The film is free-standing and has that mean ε, and the sunlight is AM1.5G. The sphere is far smaller than the wavelength, and a value for a range is a mean over photon energy.", "The lowest plasmon is taken as the first energy at which ε₁ rises through zero with an ε₂ under 2, or under 5 if that zero is sharp. The strongest peak of energy loss can lie far higher. Over 8 eV ε₁ often grazes zero, so the plasmon can be many eV wide, and another zero could have counted. Its energy hasn't been tested against measurement."], "values": {"unscreened_plasma_energy_of_free_electrons_eV": 2.98, "least_unscreened_plasma_energy_over_polarisations_eV": 2.83, "polarisation_of_plasmon_and_onset": "along c", "lowest_plasmon_eV": 17.34, "interband_onset_eV": null, "reflectance_percent": {"450 nm": 60, "550 nm": 59, "633 nm": 59, "650 nm": 60}, "permittivity_at_633_nm": {"ε1": -1.7, "ε2": 27}, "interband_ε2": {"0.5 eV": 93, "0.75 eV": 65, "1 eV": 58, "1.25 eV": 52, "1.5 eV": 33, "2 eV": 27, "3 eV": 18, "5 eV": 6.3}, "plasmonic_quality_−ε1/ε2_at_633_nm": 0.06, "colour_CIELAB": {"L*": 81, "a*": 1, "b*": -1, "C*": 1}, "sunlight_absorbed_by_an_opaque_piece_percent": 36, "daylight_through_a_10_nm_film_percent": 17, "width_of_hyperbolic_range_eV": 0.0, "absorption_of_a_small_sphere_in_water_um2_per_um3": {"400 to 700 nm": 11, "700 to 1350 nm": 3.7}, "mean_interband_ε2_from_800_to_2500_nm": 58}, "structure": {"cell": {"a": 4.941, "c": 8.464}, "sites": [["Nb", "4f", "1/3", "2/3", 0.051], ["Ru", "2a", 0, 0, 0], ["Zn", "6h", 0.8305, 0.661, 0.25]], "relaxed_in": "r²SCAN", "starting_structure": "a calculated one from the Alexandria database"}, "ground_state": {"method": "r²SCAN", "program": "dft", "energy_above_hull_meV_per_atom": 104, "magnetic_order": "none"}, "notes_on_the_results": {"notes": ["The free electrons' plasma energy is 2.98 eV (2.8 across c and 3.3 along c). The plasmon is given for light polarised along c, where the crystal conducts best. That polarisation's ε₁ first rises through zero at 0.33 eV, but with an ε₂ of 118 that is too damped to count as a plasmon. The lowest zero that is sharp, or has little loss, is the plasmon at 17.34 eV.", "Up to 8 eV, the mean ε₂ of the transitions between bands has a local peak of 7.4 at 7.5 eV. For light polarised along c, the ε₂ of the transitions between bands is already over 1 at 0.3 eV, the lowest energy that is looked at, so no onset is given. A clear window, in which it stays under 1 just above the plasmon, is looked for only where the plasmon lies under 5 eV.", "At 633 nm, depending on the polarisation, it reflects 58% across c and 62% along c, a contrast of 3 points by the unrounded values.", "The absorption of a small sphere of it in water has no strong, clear peak between 0.5 and 5 eV, but rises to 80 μm² per μm³ by 5 eV. The sphere's plasmon needs ε₁ near −3.5 and a small ε₂.", "From 7.05 eV to 7.53 eV, ε₁ is negative for one polarisation and positive for another, and that is the widest of several such stretches. But to count as hyperbolic it has to be larger in size than ε₂ in both, and no such range is 0.05 eV wide. Within that stretch it comes nearest at 7.39 eV, where ε is −0.86 + 8.0i across c and 0.61 + 5.7i along c."]}, "run_times": {"this_property": ["r²SCAN single point with independent-particle optics (12 atoms, 405 k-points, 164 bands, k·p interpolation between the k-points): 2.4 min on 4 vCPUs (Intel Xeon)."]}}